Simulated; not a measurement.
{"formula": "Co2GaGe", "space_group": "P4/mmm", "property": "electric field gradients and quadrupole couplings", "method": {"name": "r²SCAN", "program": "dft", "known_error": "In our tests on 74 crystals, none a known magnet or with a U, 83 quadrupole couplings lay typically 10% from the measured ones, but small ones can be far off, and in four salts with nearly degenerate d orbitals Fe's Mössbauer splittings were mostly 1.6 to 3 times too large."}, "notes": ["The gradients are for atoms at rest. Vzz is the tensor's principal value of largest size. A coupling is the size of eQVzz/h, for the isotope's tabulated quadrupole moment Q (Stone, IAEA, INDC(NDS)-0833, 2021).", "The gradients are those of the magnetic state, whose order, uneven filling of the orbitals or slight distortion can give a site a gradient or an asymmetry that the structure's symmetry forbids. Where it makes a site's atoms differ, the largest is given. An NQR line leaves out the hyperfine field of that order, which would split it.", "The remaining notes are on the crystal's structure and ground state.", "r²SCAN puts the magnetic metals Cr, Fe and Co too low in energy beside many of their compounds, so one that has been made can seem unstable, most of all where that element is among its competing phases.", "r²SCAN can give a metal moments that are too large, or that the real one lacks, and can choose the wrong order."], "caution": "Some of these results are doubtful; see the notes after them.", "structure": {"cell": {"a": 2.869, "c": 5.744}, "sites": [["Co", "2g", 0, 0, 0.259], ["Ga", "1c", 0.5, 0.5, 0], ["Ge", "1d", 0.5, 0.5, 0.5]], "relaxed_in": "r²SCAN", "starting_structure": "a calculated one from the Alexandria database"}, "values": {"sites": {"Co": {"Vzz_1e21_V_per_m2": -0.25, "asymmetry": 0.0, "isotope": "59Co", "quadrupole_coupling_size_MHz": 2.59, "highest_NQR_line_MHz": 0.554}, "Ga": {"Vzz_1e21_V_per_m2": 1.38, "asymmetry": 0.0, "Vzz_axis": "along c", "isotope": "69Ga", "quadrupole_coupling_size_MHz": 5.69, "highest_NQR_line_MHz": 2.85}, "Ge": {"Vzz_1e21_V_per_m2": -1.44, "asymmetry": 0.0, "isotope": "73Ge", "quadrupole_coupling_size_MHz": 6.82, "highest_NQR_line_MHz": 1.14}}}, "ground_state": {"method": "r²SCAN", "program": "dft", "energy_above_hull_meV_per_atom": 90, "magnetic_order": "ferromagnetic"}, "notes_on_the_results": {"notes": ["By Löwdin's projections, Ga's p orbital along the axis of Vzz holds 0.79 electrons, and the two across it 0.83 each on average. These counts move charge from anions to cations, so they compare only between sites with like neighbours, and to about 0.03 electron. In our tests an imbalance of under 0.2 electron followed the gradient poorly.", "At Co and Ge, a coarser mesh of k-points may change the gradient by up to a quarter, or by 0.04 × 10²¹ V/m² where it is small."]}, "run_times": {"this_property": ["r²SCAN single point with electric field gradients, 2 runs (4 atoms, spin-polarised): 24 s (7,840 k-points) and 93 s (20,800 k-points) on 16 vCPUs (AMD EPYC).", "r²SCAN single point (4 atoms, 4,096 k-points, spin-polarised): 87 s on 4 vCPUs (AMD EPYC).", "Together these used 37 vCPU-minutes."]}}